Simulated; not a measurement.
{"formula": "C12H16Br2N2Na2O7S2", "space_group": "C2", "property": "phonon spectrum", "method": {"name": "harmonic phonons by finite displacements in r²SCAN+rVV10", "program": "Our DFT code for the forces and phonopy 4.13 for the interpolation, with our own scripts for the force constants and sums", "known_error": "In our tests of r²SCAN, 11 of 136 crystals with a measured structure had an imaginary mode, and in 7 crystals whose lowest mode was at 20i to 73i cm⁻¹, VASP's lay within 9 cm⁻¹ of it."}, "notes": ["The LO–TO splitting is from Born charges and ε∞ found by perturbation theory in our DFT code with r²SCAN.", "The optical frequencies at Γ are without the shift of the longitudinal modes.", "The zone's boundary is listed only where a wave doubles the cell.", "A negative frequency is an imaginary one.", "Wavevectors q are in the reciprocal axes of the conventional cell.", "The remaining notes are on the crystal's structure and ground state.", "The gap in r²SCAN+rVV10 is typically 20 to 30% too narrow, by our tests."], "caution": "Some of these results are doubtful; see the notes after them.", "structure": {"cell": {"a": 10.14, "b": 6.647, "c": 14.573, "beta": 106.31}, "sites": [["Na", "4c", 0.1326, 0.0007, 0.9574], ["C", "4c", 0.0638, 0.1669, 0.3117], ["C", "4c", 0.0651, 0.073, 0.3969], ["C", "4c", 0.1849, 0.1796, 0.2848], ["C", "4c", 0.1932, 0.5042, 0.5734], ["C", "4c", 0.1926, 0.6, 0.6583], ["C", "4c", 0.1867, -0.0088, 0.4545], ["O", "2a", 0, 0.7383, 0], ["O", "4c", 0.0951, 0.1418, 0.1002], ["O", "4c", 0.1907, 0.334, 0.9203], ["O", "4c", 0.1851, 0.8179, 0.8322], ["N", "4c", 0.0789, 0.4768, 0.1583], ["H", "4c", 0.0337, 0.6457, 0.054], ["H", "4c", 0.0311, 0.227, 0.7344], ["H", "4c", -0.0299, 0.0618, 0.4167], ["H", "4c", 0.0998, 0.4382, 0.5284], ["H", "4c", 0.0994, 0.6127, 0.6806], ["H", "4c", 0.103, 0.4017, 0.8897], ["H", "4c", 0.1889, 0.9157, 0.5208], ["H", "4c", 0.2431, 0.3435, 0.8743], ["S", "4c", 0.1746, 0.2839, 0.1709], ["Br", "4c", 0.1598, 0.6704, 0.2537]], "relaxed_in": "r²SCAN+rVV10", "starting_structure": "a measured one from the Crystallography Open Database"}, "values": {"has_imaginary_modes": null, "highest_frequency_cm-1": 3718, "optical_frequencies_at_gamma_cm-1": [39, 41, 47, 57, 59, 66, 67, 76, 80, 91, 95, 106, 108, 108, 122, 130, 130, 153, 159, 169, 171, 176, 181, 186, 193, 201, 204, 216, 220, 228, 241, 245, 260, 269, 295, 302, 345, 346, 348, 352, 403, 412, 426, 428, 442, 449, 483, 487, 508, 511, 558, 561, 569, 574, 624, 628, 648, 655, 673, 681, 702, 704, 721, 722, 725, 757, 762, 779, 814, 860, 873, 925, 930, 944, 944, 990, 998, 1001, 1009, 1018, 1018, 1040, 1049, 1094, 1094, 1099, 1099, 1133, 1144, 1171, 1181, 1190, 1198, 1253, 1259, 1326, 1326, 1364, 1365, 1469, 1470, 1499, 1500, 1611, 1615, 1615, 1615, 1651, 1655, 1704, 3158, 3159, 3167, 3169, 3176, 3177, 3185, 3186, 3195, 3203, 3334, 3338, 3410, 3412, 3714, 3715], "highest_longitudinal_frequency_at_gamma_cm-1": 3718, "frequencies_at_zone_boundary_cm-1": {"q = (1, 0, 0)": [-23, 27, 42, 45, 52, 54, 54, 60, 66, 67, 77, 84, 84, 90, 93, 98, 115, 120, 124, 128, 144, 159, 163, 174, 175, 179, 189, 200, 201, 208, 219, 229, 230, 233, 245, 253, 279, 297, 301, 343, 348, 349, 352, 398, 404, 427, 429, 438, 443, 491, 495, 523, 540, 567, 569, 570, 572, 625, 630, 646, 657, 668, 673, 709, 709, 712, 719, 723, 759, 775, 781, 834, 845, 855, 928, 930, 949, 950, 985, 989, 1006, 1014, 1016, 1019, 1040, 1048, 1095, 1095, 1101, 1102, 1134, 1138, 1171, 1180, 1189, 1199, 1260, 1272, 1326, 1327, 1365, 1365, 1469, 1469, 1498, 1500, 1611, 1615, 1615, 1616, 1645, 1653, 1712, 3158, 3159, 3167, 3168, 3176, 3176, 3186, 3187, 3195, 3203, 3344, 3346, 3407, 3409, 3717, 3718], "q = (1, 0, 1/2)": [-22, 31, 43, 44, 49, 53, 54, 62, 64, 67, 69, 87, 88, 90, 92, 101, 117, 119, 121, 127, 146, 160, 163, 174, 174, 179, 189, 200, 201, 208, 218, 228, 230, 233, 245, 253, 280, 296, 302, 344, 347, 349, 351, 398, 404, 427, 429, 438, 442, 491, 495, 523, 541, 566, 571, 571, 571, 625, 630, 647, 656, 669, 673, 709, 710, 712, 719, 723, 759, 775, 781, 833, 845, 855, 927, 931, 949, 950, 985, 989, 1006, 1014, 1016, 1019, 1040, 1048, 1095, 1097, 1099, 1103, 1135, 1137, 1172, 1180, 1189, 1199, 1260, 1273, 1326, 1327, 1365, 1365, 1469, 1469, 1498, 1500, 1611, 1615, 1615, 1616, 1644, 1653, 1712, 3158, 3159, 3167, 3168, 3176, 3176, 3186, 3187, 3195, 3203, 3344, 3347, 3407, 3407, 3718, 3718], "q = (0, 0, 1/2)": [15, 22, 28, 29, 39, 42, 58, 64, 68, 71, 73, 77, 86, 91, 104, 108, 113, 124, 130, 132, 152, 160, 168, 171, 177, 182, 186, 195, 202, 210, 216, 219, 228, 242, 245, 264, 270, 297, 301, 345, 347, 350, 350, 403, 412, 427, 428, 442, 449, 483, 487, 508, 511, 559, 559, 573, 574, 624, 628, 649, 654, 680, 681, 702, 704, 722, 724, 729, 757, 762, 779, 815, 860, 873, 928, 931, 944, 944, 990, 998, 1001, 1009, 1018, 1018, 1041, 1049, 1093, 1096, 1097, 1099, 1142, 1144, 1171, 1181, 1190, 1198, 1254, 1259, 1326, 1326, 1364, 1365, 1469, 1470, 1499, 1500, 1611, 1615, 1615, 1615, 1652, 1655, 1704, 3158, 3159, 3167, 3169, 3176, 3177, 3185, 3186, 3195, 3203, 3334, 3338, 3412, 3431, 3715, 3715], "q = (1/2, 1/2, 0)": [18, 41, 45, 48, 50, 52, 56, 60, 66, 74, 81, 85, 88, 96, 98, 98, 101, 117, 123, 128, 150, 159, 164, 175, 177, 181, 187, 196, 201, 209, 209, 224, 232, 237, 248, 254, 279, 295, 302, 344, 348, 348, 350, 399, 409, 427, 431, 462, 464, 489, 489, 509, 530, 560, 567, 573, 578, 624, 630, 648, 656, 669, 676, 705, 709, 718, 721, 723, 759, 766, 780, 824, 854, 866, 932, 939, 942, 951, 984, 995, 1003, 1012, 1017, 1019, 1041, 1049, 1093, 1096, 1098, 1103, 1134, 1143, 1171, 1182, 1187, 1199, 1254, 1267, 1326, 1327, 1364, 1366, 1468, 1470, 1498, 1501, 1613, 1614, 1615, 1615, 1649, 1654, 1709, 3158, 3159, 3167, 3168, 3176, 3177, 3186, 3186, 3195, 3203, 3336, 3344, 3403, 3412, 3715, 3717], "q = (1/2, 1/2, 1/2)": [21, 38, 45, 50, 50, 51, 60, 62, 65, 77, 78, 82, 87, 93, 97, 100, 104, 116, 122, 129, 151, 159, 164, 174, 177, 181, 186, 196, 201, 208, 210, 224, 233, 237, 248, 254, 279, 296, 301, 345, 347, 348, 349, 399, 409, 428, 431, 462, 464, 489, 490, 509, 530, 560, 566, 573, 579, 624, 630, 648, 655, 670, 676, 705, 709, 718, 721, 723, 759, 766, 780, 824, 854, 866, 932, 938, 943, 951, 984, 995, 1003, 1012, 1017, 1019, 1041, 1049, 1093, 1097, 1098, 1101, 1134, 1143, 1171, 1182, 1187, 1199, 1254, 1267, 1326, 1327, 1364, 1366, 1468, 1470, 1498, 1501, 1613, 1614, 1615, 1615, 1649, 1654, 1709, 3158, 3159, 3167, 3168, 3176, 3177, 3186, 3186, 3195, 3203, 3336, 3344, 3403, 3412, 3715, 3717]}, "dispersion_cm-1": {"(ζ, 0, 0)": {"ζ = 0": [0, 0, 0, 39, 41, 48, 57, 59, 66, 67, 76, 80, 91, 95, 106, 108, 108, "…", 3344, 3412, 3420, 3715, 3716], "ζ = 1/2*": [22, 27, 35, 45, 47, 49, 53, 55, 60, 71, 74, 82, 90, 90, 97, "…", 3346, 3407, 3414, 3717, 3717], "ζ = 1": [-23, 27, 42, 45, 52, 54, 54, 60, 66, 67, 77, 84, 84, 90, 93, "…", 3346, 3407, 3409, 3717, 3718]}, "(0, ζ, 0)": {"ζ = 0": [0, 0, 0, 39, 41, 47, 57, 59, 66, 67, 76, 81, 91, 96, 108, 108, 114, "…", 3341, 3410, 3415, 3714, 3716], "ζ = 1/2*": [27, 37, 45, 46, 50, 51, 53, 64, 69, 79, 83, 85, 90, 94, 95, "…", 3342, 3404, 3411, 3716, 3716], "ζ = 1": [-23, 27, 42, 45, 52, 54, 54, 60, 66, 67, 77, 84, 84, 90, 93, "…", 3346, 3407, 3409, 3717, 3718]}, "(0, 0, ζ)": {"ζ = 0": [0, 0, 0, 39, 41, 47, 57, 59, 66, 67, 76, 80, 91, 95, 106, 108, 108, "…", 3338, 3412, 3432, 3715, 3715], "ζ = 1/4*": [9, 13, 19, 34, 42, 43, 57, 62, 65, 69, 76, 83, 86, 92, 105, "…", 3338, 3412, 3431, 3715, 3715], "ζ = 1/2": [15, 22, 28, 29, 39, 42, 58, 64, 68, 71, 73, 77, 86, 91, 104, "…", 3334, 3338, 3412, 3431, 3715, 3715]}}, "density_of_states": {"bin_width_cm-1": 200, "percent_of_modes": [22, 12, 11, 11, 7, 12, 5, 3, 5, 0, 0, 0, 0, 0, 0, 7, 2, 2, 2], "percent_imaginary": 0.1}, "mean_frequency_cm-1": null, "zero_point_energy_meV_per_atom": null, "vibrational_entropy_J_per_K_mol_atoms": null, "isochoric_heat_capacity_J_per_K_mol_atoms": null}, "ground_state": {"method": "r²SCAN+rVV10", "program": "our DFT code", "energy_above_hull_meV_per_atom": 292, "magnetic_order": "none"}, "notes_on_the_results": {"notes": ["The force constants are from frozen waves at 6 distinct wavevectors, on a superlattice that is at least 12 Å across. One more wave was calculated, where the interpolation was imaginary.", "It isn't settled whether any mode is imaginary. The lowest calculated mode is 23i cm⁻¹ at the zone-boundary point q = (1, 0, 0). That mode's stiffness is within the calculation's noise of zero. It has 79% of its kinetic energy on C and 18% on H. H moves furthest.", "The sums over the modes don't count as values, since they need every mode to be real, which is in doubt. With every imaginary mode taken as a real one of the same size, the sums over the zone give a mean frequency of 988 cm⁻¹, a zero-point energy of 183.8 meV per atom, and at 298 K an entropy of 14.1 and a heat capacity of 11.7 J/(K·mol of atoms). The lowest gap in the spectrum runs from 134 to 144 cm⁻¹.", "The dispersion's lines are in the reciprocal axes of the conventional cell, and run from Γ up to the wave that doubles the primitive cell. A point with * is interpolated, which is least sure for the lowest branches, and can make a real mode imaginary. At ζ = 0 the longitudinal modes have their shift for that direction. Here the interpolation may well make the lowest modes too soft. Only the lowest and the highest modes are listed, and … stands for the rest.", "The remaining notes are on the crystal's structure and ground state.", "Its volume ends 8% smaller than in the measured structure from which it began. The calculation leaves out thermal and zero-point expansion."]}, "run_times": {"this_property": ["Our DFT code, r²SCAN+rVV10 single point, 652 runs: from 7 s (43 atoms, 32 k-points) to 3.1 min (172 atoms, 15 k-points) on 16 vCPUs, summing to 4.1 h.", "Our DFT code, r²SCAN DFPT permittivity and Born charges with their ground state (43 atoms, 24 k-points, further k-points of its own for the field's response): 26 s on 16 vCPUs (AMD EPYC).", "phonopy, phonon spectrum and thermal properties from given force constants (43 atoms): 88 s on 4 vCPUs (Intel Xeon).", "phonopy, phonon density of states from given force constants (43 atoms): 28 s on 4 vCPUs (Intel Xeon).", "phonopy, phonon dispersion from given force constants (43 atoms): 3 s on 4 vCPUs (Intel Xeon).", "Together these used 66 vCPU-hours."]}}